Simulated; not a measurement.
{"material": "amorphous SiO₂/largely crystalline HfO₂ with an oxide layer of 50% Ge and 50% Ti", "family": "dipole layers between amorphous silica and largely crystalline hafnia", "design": {"dopant": "Ge", "codopant": "Ti", "share": 50}, "added_cations_1e14_per_cm2": {"Ge": 3.63, "Ti": 3.63}, "method": "Learned potentials made this structure. NEP89 quenched the two films, and PET-MAD relaxed them, and then, with every mass set to 25 u, melted the middle of the stack at 5000 K, held it at 3200 K for 4.5 ps, cooled it to 1400 K in 9 ps and then to 100 K, and relaxed it. r²SCAN at 500 eV (PAW, Γ point, dipole correction) then relaxed it for up to 12 steps, towards 0.12 eV/Å. Atoms tagged 0 stayed where the potentials put them, and those tagged 2 moved as one body. The undoped stacks' and crystalline oxides' values were calculated beforehand in the DFT code, with the same PAW files. A threshold shift is the vacuum step of a blank, which is the same stack with a layer of HfO₂, less this stack's.", "check_against_measurements": "This method missed its check: for six elements, differences between mean shifts were 0.32 V off, where 0.25 was allowed and predicting no change gives 0.44. That supports a large change's direction, and not its size. The other quantities are unchecked. No measured shift was compared for Ge. Measured with Ti alone, in other stacks: about +0.25 V for 1 nm of its oxide (Maeng et al., Applied Physics Letters 96, 082905, 2010).", "limits": "There is no silicon channel, gate metal or fixed charge, and the layer was put at the interface by hand. The potentials have no explicit long-range electrostatics. PET-MAD's energies favour large dipoles more than r²SCAN's do, so it probably exaggerates differences between layers. The slab's free faces can set its gap. The melt's height is fixed by an assumed volume for each oxide, which the added thickness mostly repeats.", "note": "This is one small glass. Its step scatters from glass to glass by 0.6 to 1.2 V, depending on the layer, so only the mean of many is a prediction. A state's shares are as the DFT code divides it among the atoms, and another division would give other shares.", "zero_of_the_shifts": "The blank only adds HfO₂ to HfO₂, which should shift nothing, yet its vacuum step lies 0.26 ± 0.05 V from that of the stack with no layer, for an unknown cause. So the zero of these shifts is unsure by about that much, and those from the blank were mostly more negative than the measured ones. This layer's mean shift is negative from the blank and positive from the stack with no layer, so the calculation doesn't show which way it moves a threshold.", "threshold_shift_of_all_cells_V": {"mean": -0.12, "standard_error": 0.07, "cells": 124, "mean_from_the_stack_with_no_layer": 0.134}, "r2SCAN": {"vacuum_step_hafnia_less_silica_eV": -0.776, "slab_gap_eV": 1.901, "highest_filled_state_shares": {"Si": 0.0, "O": 0.96, "Hf": 0.04, "Ti": 0.0, "Ge": 0.0}, "lowest_empty_state_shares": {"Si": 0.02, "O": 0.48, "Hf": 0.01, "Ti": 0.04, "Ge": 0.44}, "threshold_shift_V": -1.156, "largest_force_left_eV_per_angstrom": 0.625, "dopants": {"Ge": {"effective_coordination_number": 4.06, "oxygen_bond_angstrom": 1.783, "share_of_its_oxygens_on_Si": 0.23, "share_of_its_oxygens_on_Hf": 0.54}, "Ti": {"effective_coordination_number": 3.93, "oxygen_bond_angstrom": 1.854, "share_of_its_oxygens_on_Si": 0.12, "share_of_its_oxygens_on_Hf": 0.81}}, "Si_O_Si_bridges": 44, "oxygens_on_one_Si": 8, "O_O_bonds": 0}, "structure_from_the_learned_potentials": {"cell_angstrom": [10.5, 10.5, 29.0], "elements": "Si O O O O Si Si O O O Si O Si O O Si Si O Si Si O O O O O O O Si O O Si O O O O O O O Si O Si Si O O Si O Si O O O O Si O O O O Si O O O Si O O Si O O Si O O Si Si Si O Hf Hf O O O O O O O O Hf O Hf O O O O O Hf O Hf O Hf O O O O O Hf Hf O O Hf Hf O O O O O Hf Hf O O O O Hf Hf O O O O Hf Hf O O O O Hf Hf O O Hf Hf O Hf Hf O O O Hf O O O Ti O Ti Ge Ge O O O O O O O Ti O O Ti O O O O Ge Ge", "tags": "000001011011011100101010101100101100001101100101011011011110000110100100221222121111112221212121122121112212111222111122122112111222222112212211111111111111111111111111", "positions_angstrom": [[2.89, 8.423, 5.791], [7.888, 6.806, 6.139], [8.286, 2.009, 7.117], [9.665, 8.575, 5.643], [4.387, 8.602, 5.216], [9.036, 3.458, 11.632], [6.776, 9.222, 8.672], [4.131, 3.44, 9.792], [1.369, 6.12, 12.893], [8.072, 8.752, 7.808], [0.438, 9.679, 12.322], [0.129, 5.816, 10.442], [1.938, 3.24, 6.858], [6.813, 10.26, 9.934], [1.823, 8.564, 15.455], [9.083, 5.796, 9.933], [1.843, 8.073, 8.332], [3.144, 2.26, 6.378], [8.371, 7.773, 12.051], [1.388, 6.0, 6.333], [6.134, 2.242, 10.679], [4.971, 0.527, 5.626], [1.94, 9.001, 12.289], [1.742, 9.541, 5.434], [8.348, 4.511, 10.6], [8.966, 5.626, 8.327], [8.463, 7.158, 10.543], [8.467, 6.303, 14.737], [0.643, 9.047, 7.791], [0.4, 2.81, 6.554], [0.373, 1.336, 10.14], [2.182, 4.626, 6.095], [4.422, 9.425, 11.217], [5.527, 3.379, 13.132], [7.006, 9.18, 5.381], [5.868, 2.868, 6.07], [1.496, 6.551, 7.864], [10.315, 5.756, 6.035], [3.086, 8.443, 11.249], [6.088, 8.048, 9.622], [8.16, 8.385, 6.214], [6.379, 2.286, 12.3], [7.954, 2.705, 12.514], [10.125, 0.452, 6.163], [8.85, 5.644, 6.704], [1.943, 1.776, 10.264], [0.329, 9.528, 6.253], [2.243, 8.331, 9.848], [4.987, 1.571, 8.129], [9.904, 2.408, 10.8], [3.755, 7.009, 11.539], [9.874, 1.693, 7.135], [0.234, 10.438, 10.903], [5.562, 6.029, 13.895], [2.157, 7.042, 5.356], [6.974, 8.631, 12.096], [5.99, 9.101, 10.887], [2.005, 4.25, 11.098], [8.332, 6.59, 13.142], [5.635, 9.435, 7.546], [4.702, 1.822, 6.537], [6.578, 3.609, 8.432], [3.113, 8.473, 7.408], [0.792, 5.132, 11.773], [10.134, 4.261, 12.511], [1.97, 3.516, 8.443], [2.534, 3.261, 9.929], [10.328, 1.296, 8.62], [8.047, 4.34, 6.24], [5.484, 2.687, 9.277], [7.188, 3.207, 6.962], [5.518, 9.542, 5.932], [3.479, 2.061, 21.957], [10.478, 0.591, 23.35], [8.333, 9.245, 16.653], [6.974, 2.061, 21.961], [5.223, 4.548, 23.727], [5.229, 6.989, 23.778], [5.255, 0.491, 19.428], [5.23, 9.798, 23.723], [3.687, 5.918, 18.703], [3.65, 3.672, 15.161], [8.637, 8.675, 20.131], [3.501, 9.733, 19.634], [0.253, 0.071, 13.645], [6.948, 9.769, 19.517], [10.475, 4.589, 21.77], [10.473, 7.312, 21.964], [10.484, 9.84, 21.766], [10.326, 2.091, 18.43], [1.731, 9.795, 23.721], [5.162, 7.199, 18.36], [3.476, 4.589, 21.771], [3.36, 4.773, 17.174], [10.476, 2.063, 21.964], [6.928, 4.281, 19.63], [1.812, 8.613, 20.09], [3.477, 7.31, 21.967], [8.724, 4.548, 23.725], [8.003, 0.327, 18.126], [6.981, 7.308, 21.958], [10.464, 4.345, 19.471], [8.783, 2.086, 17.217], [1.297, 4.092, 17.686], [1.731, 1.737, 23.773], [3.479, 0.591, 23.348], [3.272, 9.909, 16.1], [8.722, 6.993, 23.784], [4.749, 6.505, 16.45], [1.83, 5.683, 15.988], [4.76, 8.997, 15.035], [3.483, 9.835, 21.766], [6.977, 5.842, 23.354], [8.725, 3.178, 22.252], [5.322, 3.239, 20.032], [5.217, 8.477, 20.074], [3.738, 8.864, 17.81], [8.009, 7.573, 15.59], [6.976, 0.593, 23.352], [8.726, 8.428, 22.249], [1.855, 1.16, 16.054], [1.724, 4.545, 23.726], [8.73, 9.801, 23.717], [6.619, 6.058, 18.986], [5.936, 4.074, 15.017], [1.726, 8.426, 22.249], [10.036, 8.66, 17.582], [8.752, 3.609, 20.185], [10.083, 6.081, 15.108], [5.224, 1.741, 23.78], [5.226, 3.18, 22.252], [5.23, 8.426, 22.25], [1.72, 6.987, 23.779], [6.977, 9.838, 21.769], [10.472, 5.841, 23.355], [5.231, 2.135, 18.114], [1.562, 3.18, 20.105], [1.727, 3.179, 22.25], [3.474, 5.84, 23.357], [5.305, 4.019, 16.996], [8.724, 1.741, 23.779], [6.978, 4.586, 21.77], [10.447, 8.187, 19.387], [7.166, 2.801, 18.204], [9.302, 4.436, 17.609], [9.737, 8.586, 12.377], [5.906, 0.666, 14.842], [3.814, 0.766, 14.393], [0.034, 4.592, 16.325], [2.877, 2.184, 14.746], [3.734, 5.651, 12.726], [2.315, 0.557, 18.814], [6.726, 2.243, 15.437], [1.372, 2.406, 13.906], [10.062, 2.919, 15.659], [9.551, 0.545, 15.999], [3.265, 6.902, 14.128], [6.763, 8.606, 17.894], [1.685, 2.203, 18.557], [3.359, 2.863, 17.995], [7.192, 10.098, 15.245], [1.473, 6.943, 14.73], [7.728, 4.931, 15.143], [4.817, 0.75, 16.692], [0.028, 6.265, 19.325], [6.164, 0.846, 12.986], [4.836, 7.274, 14.887], [0.316, 1.285, 14.948]]}, "structure_after_r2SCAN": {"cell_angstrom": [10.5, 10.5, 29.0], "elements": "Si O O O O Si Si O O O Si O Si O O Si Si O Si Si O O O O O O O Si O O Si O O O O O O O Si O Si Si O O Si O Si O O O O Si O O O O Si O O O Si O O Si O O Si O O Si Si Si O Hf Hf O O O O O O O O Hf O Hf O O O O O Hf O Hf O Hf O O O O O Hf Hf O O Hf Hf O O O O O Hf Hf O O O O Hf Hf O O O O Hf Hf O O O O Hf Hf O O Hf Hf O Hf Hf O O O Hf O O O Ti O Ti Ge Ge O O O O O O O Ti O O Ti O O O O Ge Ge", "tags": "000001011011011100101010101100101100001101100101011011011110000110100100221222121111112221212121122121112212111222111122122112111222222112212211111111111111111111111111", "positions_angstrom": [[2.89, 8.423, 5.791], [7.888, 6.806, 6.139], [8.286, 2.009, 7.117], [9.665, 8.575, 5.643], [4.387, 8.602, 5.216], [9.036, 3.352, 11.633], [6.776, 9.222, 8.672], [4.152, 3.379, 9.781], [1.633, 5.634, 12.994], [8.072, 8.752, 7.808], [0.43, 9.585, 12.261], [0.203, 5.704, 10.512], [1.938, 3.24, 6.858], [6.829, 10.239, 9.955], [1.691, 8.67, 15.709], [9.154, 5.711, 9.923], [1.843, 8.073, 8.332], [3.144, 2.26, 6.378], [8.42, 7.662, 11.994], [1.388, 6.0, 6.333], [6.172, 2.181, 10.632], [4.971, 0.527, 5.626], [1.956, 8.957, 12.283], [1.742, 9.541, 5.434], [8.432, 4.406, 10.56], [8.966, 5.626, 8.327], [8.534, 7.09, 10.484], [8.433, 6.187, 14.618], [0.643, 9.047, 7.791], [0.4, 2.81, 6.554], [0.381, 1.236, 10.123], [2.182, 4.626, 6.095], [4.474, 9.304, 11.278], [5.406, 3.235, 13.048], [7.006, 9.18, 5.381], [5.868, 2.868, 6.07], [1.496, 6.551, 7.864], [10.315, 5.756, 6.035], [3.074, 8.464, 11.204], [6.113, 8.028, 9.625], [8.16, 8.385, 6.214], [6.35, 2.189, 12.252], [7.905, 2.67, 12.507], [10.125, 0.452, 6.163], [8.85, 5.644, 6.704], [1.969, 1.638, 10.183], [0.329, 9.528, 6.253], [2.252, 8.4, 9.826], [4.987, 1.571, 8.129], [9.947, 2.269, 10.892], [3.533, 6.912, 11.436], [9.874, 1.693, 7.135], [0.217, 10.304, 10.829], [5.056, 5.929, 13.578], [2.157, 7.042, 5.356], [7.05, 8.551, 12.081], [6.055, 9.065, 10.9], [2.087, 4.051, 11.106], [8.335, 6.419, 13.013], [5.635, 9.435, 7.546], [4.702, 1.822, 6.537], [6.578, 3.609, 8.432], [3.113, 8.473, 7.408], [0.858, 4.87, 11.752], [10.142, 4.153, 12.526], [1.97, 3.516, 8.443], [2.574, 3.122, 9.874], [10.328, 1.296, 8.62], [8.047, 4.34, 6.24], [5.512, 2.668, 9.257], [7.188, 3.207, 6.962], [5.518, 9.542, 5.932], [3.548, 1.71, 21.773], [10.547, 0.239, 23.166], [8.407, 9.084, 16.549], [7.043, 1.709, 21.778], [5.293, 4.197, 23.543], [5.298, 6.638, 23.594], [5.305, 0.198, 19.317], [5.299, 9.446, 23.539], [3.821, 5.722, 18.534], [3.514, 3.71, 14.99], [8.7, 8.325, 19.942], [3.588, 9.374, 19.456], [0.191, -0.029, 13.564], [7.034, 9.512, 19.409], [10.544, 4.237, 21.586], [10.542, 6.961, 21.781], [10.553, 9.488, 21.582], [10.375, 1.854, 18.24], [1.8, 9.444, 23.537], [5.355, 6.94, 18.169], [3.545, 4.238, 21.587], [3.359, 4.535, 17.114], [10.546, 1.712, 21.78], [7.019, 4.028, 19.497], [1.857, 8.343, 19.856], [3.546, 6.958, 21.783], [8.794, 4.197, 23.541], [8.094, 0.113, 18.049], [7.05, 6.957, 21.774], [10.547, 3.956, 19.374], [8.779, 1.87, 17.088], [1.326, 3.768, 17.452], [1.8, 1.385, 23.589], [3.548, 0.239, 23.164], [3.315, 9.961, 16.255], [8.792, 6.641, 23.601], [5.005, 6.22, 16.189], [1.796, 5.805, 16.221], [4.793, 8.969, 14.973], [3.552, 9.483, 21.582], [7.046, 5.491, 23.17], [8.794, 2.827, 22.068], [5.387, 2.995, 19.886], [5.296, 8.164, 19.885], [3.927, 8.548, 17.626], [7.979, 7.501, 15.376], [7.045, 0.241, 23.168], [8.795, 8.077, 22.066], [1.857, 1.224, 15.948], [1.793, 4.193, 23.542], [8.8, 9.45, 23.534], [6.793, 5.791, 18.793], [5.856, 3.9, 14.948], [1.795, 8.074, 22.065], [10.049, 8.261, 17.392], [8.81, 3.251, 19.996], [10.038, 5.945, 15.053], [5.294, 1.39, 23.596], [5.295, 2.829, 22.068], [5.299, 8.075, 22.067], [1.79, 6.636, 23.595], [7.046, 9.487, 21.585], [10.541, 5.489, 23.171], [5.254, 1.901, 18.109], [1.638, 2.736, 19.877], [1.796, 2.827, 22.066], [3.543, 5.489, 23.173], [5.258, 3.758, 16.881], [8.794, 1.39, 23.595], [7.047, 4.235, 21.586], [10.495, 7.797, 19.214], [7.161, 2.567, 18.043], [9.279, 4.163, 17.488], [9.816, 8.405, 12.365], [5.954, 0.508, 14.745], [3.828, 0.713, 14.379], [-0.002, 4.399, 16.259], [2.868, 2.142, 14.549], [3.376, 6.062, 12.899], [2.577, 0.169, 18.24], [6.734, 2.144, 15.257], [1.36, 2.265, 13.702], [10.0, 2.781, 15.473], [9.643, 0.365, 15.921], [3.034, 7.146, 14.264], [6.862, 8.399, 17.74], [1.736, 1.848, 18.267], [3.379, 2.631, 17.893], [7.3, 10.024, 15.14], [1.282, 7.077, 15.137], [7.566, 4.891, 14.978], [4.971, 0.574, 16.605], [0.156, 5.879, 19.114], [6.163, 0.712, 12.867], [4.76, 7.272, 14.853], [0.319, 1.206, 14.832]]}, "run_times": ["melt and quench of 2 cells with the learned potential PET-MAD, 64 runs (168 atoms): 2,103 to 5,665 s each on 4 vCPUs (AMD EPYC, Intel Xeon).", "r²SCAN relaxation, 126 runs (168 atoms): 106 to 608 s each on 16 vCPUs (AMD EPYC, Intel Xeon).", "HSE06 single point, 4 runs (168 atoms): 455 to 755 s each on 16 vCPUs (AMD EPYC)."]}